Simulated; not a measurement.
{"title": "Selective deposition: binding and first reactions of Ru(acac)₂(CO)₂ [bis(acetylacetonato)dicarbonylruthenium] on wurtzite CoO(0001) with 5.7 bridging OH per nm² (a model of cobalt's native oxide)", "notation": "A star marks what is bound to the surface. acac is acetylacetonato and CO is carbonyl.", "series": [{"series": "Selective deposition: Ru(acac)₂(CO)₂ [bis(acetylacetonato)dicarbonylruthenium] on each surface", "what_changes": "the surface"}, {"series": "Selective deposition: each precursor on wurtzite CoO(0001) with 5.7 bridging OH per nm² (a model of cobalt's native oxide)", "what_changes": "the precursor"}], "method": {"slab": "The slab was cut from the bulk crystal, with 3 bilayers, an OH across each pair of top Co, and H on half of its back's O, so that every Co is Co(II) with four bonds. The whole slab was relaxed, and its lowest bilayer then held. An anneal with a learned potential moved half of the OH to other pairs, which r²SCAN+rVV10 found lower. Its moments are opposed, in the lowest collinear order that a search found, and its lattice is kept hexagonal. For this record DFT relaxed all but the 40 held atoms of the slab's 120 (Co₄₈H₁₆O₅₆), in a periodic cell of 12.74 by 12.74 Å at 120° (1.40 nm²) that is 32.5 Å high.", "dft": "Plane-wave PAW DFT in our DFT code, with a cutoff of 540 eV (around which the plane waves fade out), the Γ point alone, Gaussian smearing of 0.01 eV and a dipole correction. Each gas is one molecule in a box, at the same cutoff. Structures were converged on r²SCAN+rVV10's own forces, to 0.03 eV/Å unless a doubt says otherwise, by our optimiser, in which a learned potential only chooses the next point. Each energy is then a single point with a search for lower electronic states, magnetic ones included. That search keeps the slab's magnetic order. The values in HSE06-D3(BJ), optB88-vdW and rev-vdW-DF2 are such single points on r²SCAN+rVV10's structures, and not those methods' own minima or saddles. ωB97M-V was run only where r²SCAN+rVV10 gives the slab a gap of over 1.2 eV in all the states concerned.", "search_for_poses": "Poses of the whole molecule were proposed by the learned potential PET-MAD-S 1.6.0, the learned potential PET-OMat-S 1.0.0 and another learned potential, from 640 starts and by brief heating. DFT relaxed 13 of the lowest. The bound state is the lowest that stayed whole, of those and of the reactions' own starts, and a lower one may exist.", "search_for_reactions": "The sorts of reaction were chosen by rule, from the molecule's groups and the face's sites. Each was searched with the potential PET-MAD (PET-MAD-S 1.6, learned from r²SCAN without spin), with D3(BJ) added, from many docked starts at a few sites of each kind and from the lowest poses, by climbing from half-made bonds and by driving them. A second search with a learned potential proposed further paths. DFT followed the likeliest paths of the likeliest sorts, going by their tops and by how firmly their products are held. A product is its own path's, and a lower one may lie at another site. A saddle has a negative curvature in DFT, and was followed down on both sides. No barrier was searched for between the gas, the bound state and a path's own start. A lower path, or another reaction altogether, may exist.", "warnings": "The optimiser's points go through the program's interface for dynamics, which can warn of a trajectory's energy whenever the search jumps to an unrelated structure. A real change of electronic state at a given structure shows against its single point, and is then listed as a doubt.", "states": "All of these are r²SCAN+rVV10's, unless a key names another method. An atom's number is its place in the cell, and a bonded neighbour is any atom within about 1.3 times the sum of the covalent radii, which at a saddle can be a mere contact. Energies count from the surface before the step, with any arriving gas far away. An imaginary wavenumber is from DFT's curvature along a direction that the optimiser's model gave, so its size is a lower limit. Atoms' moments are Hirshfeld's. A slab's gap and edges are those of the whole thin slab at its k-points, surface states and underside included, so they aren't the material's own. Where a molecule has no bound empty level, its LUMO is a state of its box. The dipole is the whole cell's, and is positive where its positive end is on top. Lists of vibrations hold the other atoms still, and so can give a smaller imaginary one. Positions are those of the molecule and the atoms that hold it, with the vacuum along +z."}, "known_errors": ["This method's transition states missed our check against measurements: r²SCAN+rVV10 put 18 of 19, mostly of small molecules on silicon and metals, lower against the gas than experiments do, and was off by 0.38 eV on average (76% of their mean size, or 3.7 decades in a rate at 250 °C), and rev-vdW-DF2 by 0.30 eV (59%). A second check judged r²SCAN+rVV10's mean errors by pass marks that we fixed beforehand. Its measurements are mostly of small molecules, and its desorptions mostly of weakly bound ones, near 200 K. The 55 free-energy barriers to desorption from metals were 22% off, mostly too high, which passes, but is no better than guessing one value for all (rev-vdW-DF2 was 30% off, mostly too low, and misses). Without Au and Ag r²SCAN+rVV10's error is 32%, which would miss. The 31 on bare oxides and graphite were 18% off, which passes (rev-vdW-DF2 was 29% off, and misses). The 20 prefactors of desorption were 1.5 decades off, mostly too high, which only just passes, but is no better than guessing one value for all. The 16 free-energy barriers to a first reaction on metals were 26% off, mostly too low, which misses (rev-vdW-DF2 was 26% off, mostly too low, and misses). The 14 free-energy barriers to a layer's decomposition on metals were 51% off, mostly too high, which misses, and is no better than guessing one value for all (rev-vdW-DF2 was 50% off, and misses). The worst was four times too high, in a perfect layer that left its fragments no free site, and 3 more layers gave no value. The 10 chances that a precursor reacts at a collision were 4.2 decades off, too high in 8, which misses, and is no better than guessing one value for all (rev-vdW-DF2 was 4.0 decades off, too high in 8, and misses). About half of those references are our estimates from the dose that saturates a face, whereas the calculation is for its best site. The 12 chances that H₂ or CH₄ reacts at a collision with a metal were 1.6 decades off, too high in 12, which passes (rev-vdW-DF2 was 1.0 decades off, too high in 10, and passes). The 43 full layers' densities were 27% off, which misses. On metals the outcome was right for 42 of 43 molecules that react on heating, and 18 of 27 that leave whole, which misses. Another 5 of its slowest cases hadn't ended. No rate was checked for a precursor of Mo, Ru or Hf, on a native oxide, or for any precursor on a layer.", "In r²SCAN+rVV10, 39 bound states moved by 0.02 eV on average (1% of the binding), and by 0.2 eV at most. The tops of 34 fastest reactions moved by 0.11 eV (11% of the barrier): four were lower by 0.1 to 0.5 eV, and three were higher, the worst by 0.8 and 1.2 eV. Once a slower reaction's top fell by 0.5 eV, which made it the fastest. Both searches share their potentials and their rules for sites, so they can miss the same path.", "Four cases with cobalt's spin, three of them on its oxide, were repeated in VASP as r²SCAN+rVV10 single points. Of their 14 energies, 12 agree within 0.03 eV (by 1% of their mean size, on average). The other two are 0.4 and 1.1 eV higher in VASP (32% and 24%), which kept another spin in the first, and probably another electronic state in the second. Two repeats on the metal didn't finish.", "Outside the rates, energies are electronic ones, extrapolated to no smearing, with no zero-point, thermal or entropy terms and no spin–orbit coupling. They hold for this slab and coverage, and the slab's size wasn't varied for this case.", "The face is one ideal slab, without steps, defects or impurities other than any that its description names, and it carries one such molecule in each cell.", "These are calculated steps on ideal slabs, and no forecast of whether or where a film grows, even where the methods agree. A rule that we built on such steps called 22 of 50 published cases of selective deposition rightly (44%), where always saying “no selectivity” gets 25.", "On the cobalt oxide, rev-vdW-DF2 and optB88-vdW nearly close the slab's gap (to 0.1 and 0.2 eV, against 0.9 in r²SCAN+rVV10 and 2.6 in HSE06-D3(BJ)), so their values there deserve less trust. For two layers' loss by heat they put the products 0.4 to 1.1 eV (18 to 36%) below r²SCAN+rVV10's, where HSE06-D3(BJ) put them 0.3 eV above."], "doubts": ["A real native oxide is disordered, has the metal beneath it, and is closer to Co(OH)₂ and rock-salt CoO, whose Co has six bonds. Wurtzite stands in for those because a rock-salt slab had several orbital states within about 0.1 eV, between which repeated runs differed. No Hubbard U is applied to Co.", "Some of these results are doubtful; see the notes after them."], "binding": {"value": {"quantity": "adsorption energy, which is negative where it binds. With its sign turned it's the barrier to desorption, if none lies in the way of adsorption", "eV": {"r²SCAN+rVV10": -1.16, "HSE06-D3(BJ)": -1.13, "optB88-vdW": -1.18, "rev-vdW-DF2": -0.82}, "agreement": "The slab's 4 methods with dispersion agree on the sign, and span 0.36 eV, or 31% of r²SCAN+rVV10's value."}, "relaxed_poses_above_the_lowest_in_r²SCAN+rVV10_eV": "0.00, 0.48, 0.51, 0.53, 0.57 (it reacted), 0.57, 0.57, 0.59, 0.61 (it reacted), 0.61, 0.62, 0.77, 0.99. These are the relaxations' own energies, before any search for a lower magnetic state.", "held_by": "2 hydrogen bonds between its O and the face's H", "shortest_distances_Å": {"its O to the face's H": 1.82}, "states": {"the surface alone": {"bonded_neighbours_Å": {"Co87": "O72 1.96, O107 1.98, O71 1.99, O67 2.00", "H116": "O115 0.96"}, "bader_charges_e": {"Co87": 1.29, "H116": 0.57}, "moments_muB": {"cell": 0.0, "Co88": 2.56, "Co85": -2.56, "Co86": 2.56, "Co87": -2.56}, "gap_eV": {"r²SCAN+rVV10": 0.94, "HSE06-D3(BJ)": 2.61}, "band_edges_from_the_vacuum_eV": {"r²SCAN+rVV10": {"highest_filled": -4.19, "lowest_empty": -3.25}, "HSE06-D3(BJ)": {"highest_filled": -5.26, "lowest_empty": -2.65}}, "dipole_e_Å": -0.71}, "the free molecule": {"bonded_neighbours_Å": {"Ru121": "C152 1.86, C150 1.86, O138 2.05, O128 2.05, O142 2.06, O124 2.06", "O128": "C126 1.27, Ru121 2.05", "H148": "C141 1.09"}, "bader_charges_e": {"Ru121": 1.44, "O128": -1.16, "H148": 0.03}, "homo_lumo_gap_eV": {"r²SCAN+rVV10": 3.42, "HSE06-D3(BJ)": 4.34}}, "the bound molecule": {"bonded_neighbours_Å": {"Co87": "O72 1.96, O71 1.99, O67 1.99, O107 2.00", "H116": "O115 0.97", "Ru121": "C150 1.86, C152 1.86, O138 2.05, O128 2.06, O124 2.06, O142 2.06", "O128": "C126 1.28, Ru121 2.06", "H148": "C141 1.10"}, "bader_charges_e": {"Co87": 1.28, "H116": 0.61, "Ru121": 1.44, "O128": -1.18, "H148": 0.0, "sum over the atoms from the gas": -0.06}, "moments_muB": {"cell": 0.0, "Co96": -2.61, "Co88": 2.56, "Co95": 2.56, "Co93": 2.56}, "gap_eV": {"r²SCAN+rVV10": 0.92, "HSE06-D3(BJ)": 2.6}, "dipole_e_Å": -0.28}}, "vibrations": {"method": "r²SCAN+rVV10, harmonic, with imaginary wavenumbers written as negative", "moving_atoms": "C12H16O6Ru", "zero_point_energy_less_the_reactants_eV": 0.01, "wavenumbers_per_cm": [3606, 3491, 3193, 3191, 3145, 3143, 3133, 3133, 3103, 3101, 3076, 3063, 3037, 3035, 2984, 2949, 2081, 2013, 1593, 1577, 1556, 1551, 1487, 1482, 1467, 1465, 1464, 1461, 1452, 1448, 1424, 1415, 1382, 1381, 1361, 1357, 1289, 1286, 1226, 1223, 1046, 1044, 1042, 1042, 1041, 1032, 1024, 1020, 966, 960, 948, 946, 916, 804, 802, 730, 708, 696, 690, 673, 668, 663, 654, 632, 613, 591, 563, 560, 551, 531, 505, 485, 463, 450, 432, 427, 311, 295, 268, 263, 259, 248, 226, 217, 205, 171, 165, 157, 150, 118, 115, 98, 89, 84, 78, 66, 62, 55, 51, 49, 42, 33, 25, 20, 13]}, "positions_Å": "O67 -8.13 17.62 12.04; O71 -4.66 17.30 12.39; O72 -6.27 20.07 12.37; Co87 -6.39 18.17 12.83; O107 -7.04 16.90 14.24; O115 0.04 15.75 14.24; H116 0.01 16.42 14.95; Ru121 -1.88 16.35 17.44; C122 -1.54 19.84 20.00; C123 -1.22 18.87 18.90; O124 -1.96 17.83 18.88; C125 -0.20 19.17 17.99; C126 0.19 18.42 16.88; C127 1.27 18.95 15.99; O128 -0.31 17.30 16.51; H129 -1.52 19.32 20.96; H130 -2.56 20.21 19.86; H131 -0.85 20.68 20.03; H132 0.33 20.10 18.15; H133 0.81 19.56 15.20; H134 1.97 19.59 16.52; H135 1.82 18.14 15.51; C136 -5.76 15.40 19.04; C137 -4.71 16.09 18.23; O138 -3.54 15.63 18.41; C139 -5.09 17.14 17.38; C140 -4.26 17.90 16.55; C141 -4.84 19.02 15.75; O142 -3.01 17.72 16.37; H143 -6.75 15.83 18.89; H144 -5.78 14.34 18.78; H145 -5.50 15.47 20.10; H146 -6.13 17.41 17.38; H147 -4.19 19.90 15.78; H148 -4.88 18.71 14.70; H149 -5.85 19.28 16.07; C150 -0.76 15.27 18.45; O151 -0.07 14.60 19.08; C152 -2.05 14.97 16.20; O153 -2.24 14.07 15.53"}, "reactions": [{"sort": "scission of its Ru–acac bond", "equation": "Ru(acac)₂(CO)₂ → Ru(acac)(CO)₂* + acac*", "reacting_bonds": {"where_the_path's_search_began": "with the molecule's Ru brought to an OH bonded to two Co, and its O to a Co atom bonded to four O", "bonds_to_form": ["Ru121–O105", "O142–Co82"], "bonds_to_break": ["Ru121–O138", "Ru121–O142"]}, "outcome": "Two saddles were found on the path. The product has a lower form, which a learned potential found and DFT relaxed, and the way to it wasn't calculated. The reaction energy is that form's.", "doubts": ["Some of these results are doubtful; see the notes after them."], "values": [{"quantity": "barrier, from the bound molecule to the highest saddle", "eV": {"r²SCAN+rVV10": 0.99, "HSE06-D3(BJ)": 1.02, "optB88-vdW": 1.01, "rev-vdW-DF2": 1.11}, "agreement": "The slab's 4 methods with dispersion span 0.12 eV, or 12% of r²SCAN+rVV10's value."}, {"quantity": "energy of the highest saddle, from the reactants apart", "eV": {"r²SCAN+rVV10": -0.18, "HSE06-D3(BJ)": -0.11, "optB88-vdW": -0.16, "rev-vdW-DF2": 0.29}, "agreement": "The slab's 4 methods with dispersion disagree on the sign, and span 0.47 eV, or 261% of r²SCAN+rVV10's value."}, {"quantity": "reaction energy with all the products on the surface, from the reactants apart", "eV": {"r²SCAN+rVV10": -1.54, "HSE06-D3(BJ)": -1.37, "optB88-vdW": -1.41, "rev-vdW-DF2": -0.97}, "agreement": "The slab's 4 methods with dispersion agree on the sign, and span 0.57 eV, or 37% of r²SCAN+rVV10's value."}], "notes": ["HSE06-D3(BJ)'s values are less sure, since the program warned of saddle 1 and the path's end (dispersion reference change)."], "states": [{"state": "the path's start", "is": "a minimum", "energy_eV": -1.01, "lengths_Å": {"Ru121–O105": 3.77, "O142–Co82": 3.7, "Ru121–O138": 2.06, "Ru121–O142": 2.07}, "bonded_neighbours_Å": {"Co82": "O66 1.93, O67 1.95, O78 1.95, O107 2.00", "O105": "H106 0.96, Co86 1.95, Co81 1.98", "Ru121": "C152 1.85, C150 1.86, O138 2.06, O128 2.06, O124 2.07, O142 2.07", "O138": "C137 1.27, Ru121 2.06", "O142": "C140 1.27, Ru121 2.07"}, "bader_charges_e": {"Co82": 1.27, "O105": -1.25, "Ru121": 1.45, "O138": -1.16, "O142": -1.18, "sum over the atoms from the gas": -0.04}, "moments_muB": {"cell": 0.0, "Co85": -2.57, "Co88": 2.56, "Co94": -2.56, "Co96": -2.56}, "gap_eV": {"r²SCAN+rVV10": 0.95, "HSE06-D3(BJ)": 2.62}, "dipole_e_Å": -0.35}, {"state": "saddle 1", "is": "a saddle", "energy_eV": -0.18, "lengths_Å": {"Ru121–O105": 2.84, "O142–Co82": 2.13, "Ru121–O138": 2.1, "Ru121–O142": 2.66}, "angles_deg": {"O138–Ru121–O105": 122, "O142–Ru121–O105": 67, "Ru121–O142–Co82": 135}, "imaginary_wavenumber_per_cm": 68, "bonded_neighbours_Å": {"Co82": "O66 1.97, O67 1.99, O78 2.02, O142 2.13, O107 2.19", "O105": "H106 0.97, Co81 1.96, Co86 2.11", "Ru121": "C150 1.80, C152 1.87, O128 2.07, O124 2.08, O138 2.10", "O138": "C137 1.27, Ru121 2.10", "O142": "C140 1.28, Co82 2.13"}, "bader_charges_e": {"Co82": 1.35, "O105": -1.22, "Ru121": 1.38, "O138": -1.18, "O142": -1.23}, "moments_muB": {"cell": 0.0, "Co82": -2.57, "Co93": 2.56, "Co95": 2.55}, "gap_eV": {"r²SCAN+rVV10": 0.71, "HSE06-D3(BJ)": 2.17}, "dipole_e_Å": -0.16, "other_bonds_since_the_reactants": "Co86–O107 formed"}, {"state": "intermediate 1", "is": "a minimum", "energy_eV": -1.87, "lengths_Å": {"Ru121–O105": 2.1, "O142–Co82": 2.11, "Ru121–O138": 2.1, "Ru121–O142": 4.86}, "bonded_neighbours_Å": {"Co82": "O66 1.99, O67 2.00, O78 2.02, O142 2.11, O107 2.14", "O105": "H106 0.98, Co81 2.04, Ru121 2.10", "Ru121": "C150 1.85, C152 1.85, O128 2.06, O124 2.09, O105 2.10, O138 2.10", "O138": "C137 1.28, Ru121 2.10", "O142": "C140 1.27, Co82 2.11"}, "bader_charges_e": {"Co82": 1.37, "O105": -1.21, "Ru121": 1.42, "O138": -1.18, "O142": -1.25, "sum over the atoms from the gas": -0.19}, "moments_muB": {"cell": 0.0, "Co86": 2.61, "Co83": 2.57, "Co94": -2.56}, "gap_eV": {"r²SCAN+rVV10": 0.97, "HSE06-D3(BJ)": 2.65}, "dipole_e_Å": -0.39, "other_bonds_since_the_reactants": "Co86–O107 formed"}, {"state": "saddle 2", "is": "a saddle", "energy_eV": -1.21, "lengths_Å": {"Ru121–O105": 2.12, "O142–Co82": 2.1, "Ru121–O138": 3.01, "Ru121–O142": 5.28}, "angles_deg": {"O138–Ru121–O105": 72, "O142–Ru121–O105": 76, "Ru121–O142–Co82": 55}, "imaginary_wavenumber_per_cm": 84, "bonded_neighbours_Å": {"Co82": "O67 2.04, O66 2.06, O78 2.07, O142 2.10, O107 2.13, O138 2.14", "O105": "H106 0.98, Co81 2.03, Co86 2.19, Ru121 2.12", "Ru121": "C152 1.84, C150 1.85, O124 2.09, O105 2.12, O128 2.14", "O138": "C137 1.28, Co82 2.14", "O142": "C140 1.28, Co82 2.10, Co83 2.11"}, "bader_charges_e": {"Co82": 1.42, "O105": -1.22, "Ru121": 1.21, "O142": -1.26, "sum over the atoms from the gas": -0.64}, "moments_muB": {"cell": -0.11, "Co86": 2.62, "Co82": -2.61, "Co83": 2.59, "Co93": 2.57}, "gap_eV": {"r²SCAN+rVV10": 0.0, "HSE06-D3(BJ)": 0.29}, "dipole_e_Å": -0.76, "other_bonds_since_the_reactants": "Co83–O142 and Co86–O107 formed"}, {"state": "the path's end", "is": "a minimum", "lengths_Å": {"Ru121–O105": 2.18, "O142–Co82": 2.09, "Ru121–O138": 3.49, "Ru121–O142": 5.38}, "bonded_neighbours_Å": {"Co82": "O66 2.01, O67 2.01, O78 2.05, O142 2.09, O138 2.12, O107 2.13", "O105": "H106 0.98, Co81 2.02, Co86 2.13, Ru121 2.18", "Ru121": "C152 1.83, C150 1.84, O124 2.10, O105 2.18, O128 2.21", "O138": "C137 1.28, Co82 2.12", "O142": "C140 1.29, Co82 2.09, Co83 2.15"}, "bader_charges_e": {"Co82": 1.49, "O105": -1.23, "Ru121": 1.09, "O138": -1.25, "O142": -1.26, "sum over the atoms from the gas": -0.89}, "moments_muB": {"cell": -2.0, "Co82": -2.73, "Co86": 2.61, "Co83": 2.57, "Co94": -2.57}, "gap_eV": {"r²SCAN+rVV10": 0.02, "HSE06-D3(BJ)": 0.7}, "dipole_e_Å": -1.01, "other_bonds_since_the_reactants": "Co82–O138, Co83–O142 and Co86–O107 formed"}, {"state": "the settled product", "bonded_neighbours_Å": {"Co82": "O67 2.00, O66 2.02, O78 2.06, O142 2.09, O107 2.22", "O105": "H106 0.98, Co81 2.05, Ru121 2.14", "Ru121": "C150 1.85, C152 1.85, C139 2.30, O128 2.07, O124 2.09, O105 2.14", "O138": "C137 1.25, Co93 2.20", "O142": "C140 1.24, Co82 2.09"}, "bader_charges_e": {"Co82": 1.4, "O105": -1.21, "Ru121": 1.29, "O138": -1.25, "O142": -1.22}, "moments_muB": {"cell": 0.0, "Co82": -2.61, "Co93": 2.58, "Co86": 2.58, "Co88": 2.55}, "gap_eV": {"r²SCAN+rVV10": 0.94, "HSE06-D3(BJ)": 2.43}, "dipole_e_Å": -0.21}], "vibrations_at_its_top": {"method": "r²SCAN+rVV10, harmonic, with imaginary wavenumbers written as negative", "moving_atoms": "C12H15O7Ru", "zero_point_energy_less_the_reactants_eV": -0.02, "wavenumbers_per_cm": [3699, 3189, 3184, 3139, 3134, 3125, 3124, 3103, 3096, 3078, 3068, 3033, 3027, 3014, 2961, 2085, 2019, 1590, 1572, 1555, 1539, 1487, 1469, 1467, 1462, 1458, 1452, 1451, 1446, 1425, 1407, 1379, 1372, 1370, 1354, 1288, 1284, 1212, 1206, 1043, 1042, 1041, 1038, 1032, 1021, 1021, 1011, 955, 952, 948, 943, 870, 803, 771, 744, 688, 668, 664, 653, 645, 632, 576, 564, 560, 556, 550, 542, 499, 471, 462, 448, 443, 417, 398, 298, 278, 271, 261, 258, 247, 239, 221, 205, 195, 170, 161, 144, 137, 130, 118, 106, 99, 96, 83, 79, 73, 69, 62, 61, 57, 42, 37, 34, 22, -72]}, "positions_Å": {"saddle 1": "O66 -0.17 3.86 12.08; O67 -1.67 6.47 12.23; O78 -3.28 3.82 12.39; Co81 -0.07 2.05 12.74; Co82 -1.61 4.69 13.13; Co86 1.48 4.52 13.03; O105 0.86 2.91 14.24; H106 1.53 2.35 14.66; O107 0.06 5.70 14.12; Ru121 -0.46 2.32 16.69; C122 -0.77 6.33 18.33; C123 -0.16 5.12 17.68; O124 -0.89 4.08 17.70; C125 1.13 5.21 17.14; C126 1.91 4.11 16.76; C127 3.34 4.31 16.36; O128 1.52 2.90 16.74; H129 -0.74 6.20 19.41; H130 -1.82 6.41 18.04; H131 -0.24 7.25 18.07; H132 1.61 6.18 17.14; H133 3.57 5.36 16.19; H134 3.99 3.93 17.15; H135 3.55 3.74 15.46; C136 -4.65 1.52 17.53; C137 -3.51 2.30 16.94; O138 -2.45 1.63 16.74; C139 -3.68 3.65 16.63; C140 -2.87 4.36 15.74; C141 -3.20 5.81 15.51; O142 -1.90 3.86 15.07; H143 -4.92 0.73 16.82; H144 -4.33 1.05 18.46; H145 -5.53 2.14 17.70; H146 -4.55 4.16 17.02; H147 -2.28 6.36 15.32; H148 -3.84 5.93 14.63; H149 -3.74 6.25 16.35; C150 -0.20 1.41 18.22; O151 -0.04 0.82 19.19; C152 -0.19 0.72 15.77; O153 -0.12 -0.33 15.30", "the settled product": "O66 -0.16 3.77 12.17; O67 -1.65 6.48 12.20; O78 -3.28 3.83 12.35; Co81 -0.12 2.01 12.94; Co82 -1.62 4.73 13.18; Co93 -3.36 1.91 12.97; O105 0.89 2.70 14.58; H106 1.57 1.99 14.64; O107 0.21 5.66 14.03; Ru121 0.66 3.05 16.68; C122 2.45 7.02 16.33; C123 2.37 5.52 16.37; O124 1.17 5.06 16.44; C125 3.53 4.76 16.30; C126 3.62 3.36 16.42; C127 4.95 2.69 16.29; O128 2.66 2.55 16.65; H129 1.82 7.43 17.11; H130 2.07 7.38 15.37; H131 3.48 7.37 16.44; H132 4.46 5.30 16.16; H133 4.94 2.05 15.40; H134 5.76 3.41 16.18; H135 5.12 2.03 17.14; C136 -2.52 1.41 16.27; C137 -1.98 2.67 15.67; O138 -1.97 2.80 14.42; C139 -1.55 3.71 16.55; C140 -1.88 5.09 16.18; C141 -1.81 6.14 17.25; O142 -2.24 5.44 15.04; H143 -3.59 1.37 16.02; H144 -2.03 0.54 15.83; H145 -2.40 1.37 17.35; H146 -1.83 3.53 17.59; H147 -0.76 6.42 17.36; H148 -2.39 7.01 16.96; H149 -2.14 5.76 18.22; C150 0.58 3.33 18.50; O151 0.51 3.49 19.64; C152 0.33 1.25 16.93; O153 0.24 0.12 17.10"}, "notes_on_the_results": {"doubts": ["Another proposed path, which might be lower, came to nothing in DFT. The path has a hump, at which no saddle was found.", "The total spin changes between saddle 2 and the path's end. The crossing between the spin states wasn't calculated, and may lie higher or slow the step.", "At saddle 1 none of the step's own bonds is clearly forming or breaking: each is either well beyond a bond's length or little changed by the unstable mode, in which O138 moves most. So it's either a very loose saddle or that of another motion on the way, such as a group's turning. Values that rest on it are this path's, and a better path may lie lower."]}}, {"sort": "a reaction in which its C bonds to the face's O", "equation": "Ru(acac)₂(CO)₂ → RuC₁₂H₁₄O₆*, with new covalent bonds", "reacting_bonds": {"where_the_path's_search_began": "as in a pose that reacted while it was relaxed", "bonds_to_form": ["C152–O105"], "pairs_that_the_search_drew_together": ["O153–Co86"]}, "outcome": "One saddle was found on the path. DFT relaxed another start to a lower form of the product than the path's end, and that gives the reaction energy. No way to it was joined.", "values": [{"quantity": "barrier, from the bound molecule to the highest saddle", "eV": {"r²SCAN+rVV10": 0.56, "HSE06-D3(BJ)": 0.65, "optB88-vdW": 0.51, "rev-vdW-DF2": 0.51}, "agreement": "The slab's 4 methods with dispersion span 0.14 eV, or 25% of r²SCAN+rVV10's value."}, {"quantity": "energy of the highest saddle, from the reactants apart", "eV": {"r²SCAN+rVV10": -0.6, "HSE06-D3(BJ)": -0.48, "optB88-vdW": -0.66, "rev-vdW-DF2": -0.31}, "agreement": "The slab's 4 methods with dispersion agree on the sign, and span 0.35 eV, or 58% of r²SCAN+rVV10's value."}, {"quantity": "reaction energy with all the products on the surface, from the reactants apart", "eV": {"r²SCAN+rVV10": -1.44, "HSE06-D3(BJ)": -1.6, "rev-vdW-DF2": -1.17}}], "notes": ["Where two minima follow each other on the path, the saddle between them wasn't located. They can differ in conformation or in bonding."], "states": [{"state": "the saddle", "is": "a saddle", "energy_eV": -0.6, "lengths_Å": {"C152–O105": 2.02, "O153–Co86": 2.14}, "imaginary_wavenumber_per_cm": 88, "bonded_neighbours_Å": {"Co86": "O71 1.93, O70 1.96, O66 1.96, O153 2.14", "O105": "H106 0.97, Co81 2.03, Co85 2.16", "C152": "O153 1.18, Ru121 1.88", "O153": "C152 1.18, Co86 2.14"}, "bader_charges_e": {"O105": -1.19, "C152": 1.04, "O153": -1.27, "sum over the atoms from the gas": -0.19}, "moments_muB": {"cell": 0.0, "Co88": 2.61, "Co87": -2.56, "Co96": -2.55}, "gap_eV": {"r²SCAN+rVV10": 0.93, "HSE06-D3(BJ)": 2.58}, "dipole_e_Å": -0.44, "other_bonds_since_the_reactants": "Co85–O105 and Co88–O111 formed, and Co86–O105 parted"}, {"state": "the products together on the surface", "bonded_neighbours_Å": {"Co86": "O71 1.94, O105 1.98, O70 1.99, O66 2.02", "O105": "C152 1.34, Co86 1.98, Co81 2.02", "C152": "O153 1.29, O105 1.34, Ru121 1.93", "O153": "C152 1.29, Co85 1.97"}, "bader_charges_e": {"O105": -1.26, "C152": 1.26, "O153": -1.26}, "moments_muB": {"cell": 0.0, "Co93": 2.56, "Co96": -2.56, "Co94": -2.56, "Co87": -2.55}, "gap_eV": {"r²SCAN+rVV10": 0.94, "HSE06-D3(BJ)": 2.27}, "dipole_e_Å": -1.19}]}, {"sort": "exchange of its acac with the face's O–H", "equation": "O–H* + Ru(acac)₂(CO)₂ → O–Ru(acac)(CO)₂* + Hacac", "reacting_bonds": {"where_the_path's_search_began": "at an OH bonded to two Co, with that group's own hydrogen", "bonds_to_form": ["H114–O124", "Ru121–O113"], "bonds_to_break": ["O113–H114"], "bonds_free_to_break_or_stay": ["Ru121–O124", "Ru121–O128"]}, "outcome": "Two saddles were found on the path. The product has a lower form, which a learned potential found and DFT relaxed, and the way to it wasn't calculated. DFT relaxed another start at this site to a minimum with the by-product still adsorbed, and that gives the products on the surface. No way to it was joined.", "doubts": ["Its rate, and any one energy for its whole equation, let the by-product leave as the product takes its settled form, which has more bonds to the face. No barrier to that was searched for, so the rate is an upper limit."], "values": [{"quantity": "barrier, from the bound molecule to the highest saddle", "eV": {"HSE06-D3(BJ)": 1.57, "optB88-vdW": 1.2, "rev-vdW-DF2": 1.27}}, {"quantity": "energy of the highest saddle, from the reactants apart", "eV": {"HSE06-D3(BJ)": 0.44, "optB88-vdW": 0.02, "rev-vdW-DF2": 0.45}}, {"quantity": "largest rise to a saddle on the path itself, between the two states that give it in r²SCAN+rVV10", "definition": "The energy of saddle 2 less that of intermediate 1. It's the path's largest rise from a minimum to a later saddle.", "eV": {"HSE06-D3(BJ)": 1.74, "optB88-vdW": 1.28}}, {"quantity": "reaction energy with all the products on the surface, from the reactants apart", "eV": {"r²SCAN+rVV10": -0.92, "HSE06-D3(BJ)": -0.62, "optB88-vdW": -1.05, "rev-vdW-DF2": -0.6}, "agreement": "The slab's 4 methods with dispersion agree on the sign, and span 0.45 eV, or 49% of r²SCAN+rVV10's value."}, {"quantity": "reaction energy with the by-product in the gas, from the reactants apart"}, {"quantity": "the same, with the product in its settled form", "eV": {"r²SCAN+rVV10": 0.21, "HSE06-D3(BJ)": 0.41, "optB88-vdW": -0.03, "rev-vdW-DF2": 0.04}, "agreement": "The slab's 4 methods with dispersion lie on both sides of zero, and span 0.44 eV, or 210% of r²SCAN+rVV10's value."}, {"quantity": "desorption energy of the by-product, which includes the surface's relaxation afterwards, with no barrier searched for"}], "notes": ["Where two minima follow each other on the path, the saddle between them wasn't located. They can differ in conformation or in bonding.", "HSE06-D3(BJ)'s values are less sure, since the program warned of saddle 1 and the surface after the step (dispersion reference change)."], "states": [{"state": "saddle 1", "is": "a saddle", "lengths_Å": {"H114–O124": 1.59, "Ru121–O113": 2.66, "O113–H114": 0.98, "Ru121–O124": 2.78, "Ru121–O128": 2.08}, "angles_deg": {"O113–H114–O124": 173, "Ru121–O124–H114": 61, "H114–O113–Ru121": 66, "O124–Ru121–O113": 56, "O128–Ru121–O113": 75}, "imaginary_wavenumber_per_cm": 88, "bonded_neighbours_Å": {"O113": "H114 0.98, Co89 1.98, Co94 2.12", "H114": "O113 0.98", "Ru121": "C152 1.80, C150 1.86, O138 2.03, O128 2.08, O142 2.09", "O124": "C123 1.30", "O128": "C126 1.27, Ru121 2.08"}, "bader_charges_e": {"O113": -1.23, "H114": 0.6, "Ru121": 1.36, "O124": -1.27, "O128": -1.17}, "moments_muB": {"cell": 0.0, "Co95": 2.61, "Co94": -2.59, "Co85": -2.56, "Co88": 2.56}, "gap_eV": {"r²SCAN+rVV10": 0.75, "HSE06-D3(BJ)": 2.17}, "dipole_e_Å": -0.25, "other_bonds_since_the_reactants": "Co94–O113 and Co95–O115 formed, and Co93–O113 parted"}, {"state": "the surface after the step", "is": "a minimum", "lengths_Å": {"Ru121–O113": 2.0}, "bonded_neighbours_Å": {"O113": "Co89 1.90, Co88 2.10, Co92 2.16, Ru121 2.00", "Ru121": "C150 1.83, C152 1.87, O113 2.00, O138 2.06, O142 2.10"}, "bader_charges_e": {"O113": -1.12, "Ru121": 1.21}, "moments_muB": {"cell": 0.0, "Co88": 2.61, "Co92": 2.59, "Co96": -2.56, "Co85": -2.56}, "gap_eV": {"r²SCAN+rVV10": 0.38, "HSE06-D3(BJ)": 1.38}, "band_edges_from_the_vacuum_eV": {"r²SCAN+rVV10": {"highest_filled": -4.18, "lowest_empty": -3.8}, "HSE06-D3(BJ)": {"highest_filled": -4.92, "lowest_empty": -3.54}}, "dipole_e_Å": -0.71, "other_bonds_since_the_reactants": "Co88–O113 and Co92–O113 formed, and Co93–O113 parted"}, {"state": "the settled product", "bonded_neighbours_Å": {"O113": "Co89 1.92, Co92 1.93, Ru121 2.02", "Ru121": "C152 1.84, C150 1.84, O113 2.02, O138 2.08, O109 2.10, O142 2.11"}, "bader_charges_e": {"O113": -1.15, "Ru121": 1.43}, "moments_muB": {"cell": 0.0, "Co88": 2.58, "Co95": 2.57, "Co92": 2.56, "Co96": -2.56}, "gap_eV": {"r²SCAN+rVV10": 0.84, "HSE06-D3(BJ)": 2.49}, "dipole_e_Å": -0.6}, {"state": "the products together on the surface", "bonded_neighbours_Å": {"O113": "Co93 1.93, Co89 1.95, Ru121 2.02", "H114": "O124 0.98", "Ru121": "C150 1.85, C152 1.88, O113 2.02, O138 2.04, O142 2.08, O128 2.10", "O124": "H114 0.98, C123 1.32", "O128": "C126 1.27, Ru121 2.10"}, "bader_charges_e": {"O113": -1.18, "H114": 0.64, "Ru121": 1.45, "O124": -1.18, "O128": -1.19}, "moments_muB": {"cell": 0.0, "Co95": 2.61, "Co96": -2.57, "Co94": -2.57, "Co85": -2.55}, "gap_eV": {"r²SCAN+rVV10": 0.85, "HSE06-D3(BJ)": 2.18}, "dipole_e_Å": -0.42}]}], "other_sorts_that_were_searched": [{"sort": "loss of its CO to the gas", "equation": "Ru(acac)₂(CO)₂ → Ru(acac)₂(CO)* + CO", "outcome": "The potential ranked it behind those above, so DFT didn't follow it."}], "rates": {"about": "Rates are by transition-state theory, from each named method's energies on r²SCAN+rVV10's structures, with a value for each temperature. The spread is the range of the methods' logarithms. rev-vdW-DF2 and optB88-vdW are close kin, so their agreement shows little. Gases are ideal, with their translation, rigid rotation, symmetry number and spin. Calculated vibrations are r²SCAN+rVV10's harmonic ones, of the whole molecule and of the surface's light atoms that it engages. A small imaginary one counts as real, and any under 50 cm⁻¹ is raised to that. Estimated vibrations come from a rule of ours, which turns a gas's rigid motions into soft vibrations and is fitted to calculated ones, so their prefactors are only typical ones. On 919 calculated states, most of them outside that fit, it misses the free energy's thermal part by 12% on average (about 13-fold in a rate at 280 °C), and by far more with bulky ligands, so it's shifted to match a like calculated state where there is one. Every site is taken to cover 0.2 nm², to match the calculated one, to ignore its neighbours and to trap each molecule that strikes it while it's empty. Desorption follows from that by detailed balance. “At once” marks a constant over kT/h, about 10¹³ s⁻¹, where this theory fails and no spread is given. A reaction's rate is how fast an unreacted site is converted for good, if that were its only reaction. A product can fall back until its by-product leaves, or until a further step uses it up, which is assumed to take a second. Only the time that a site spends unreacted is counted, so a rate can exceed that step's. The rate includes the wait for a molecule, so it can't exceed the collisions, and methods that all reach that limit may still differ on the barrier. Tunnelling, other conformers and a weakly bound molecule's free gliding are left out, so the spread isn't the whole error. These are single steps on an ideal face, and not rates of growth.", "celsius": [150, 250, 350, 450], "gas_pressure_Pa": 10, "log10_collisions_with_a_site_per_second": [4.1, 4.1, 4.0, 4.0], "the_whole_molecule": {"vibrations": "calculated", "entropy_of_adsorption_J_per_mol_K_at_250_C_and_1_bar": -214, "desorption": {"log10_prefactor_per_second_at_250_C": 19.0, "arrhenius_activation_energy_eV_at_250_C": {"r²SCAN+rVV10": 1.08, "rev-vdW-DF2": 0.74, "optB88-vdW": 1.09, "HSE06-D3(BJ)": 1.04}, "log10_rate_constant_per_second": {"r²SCAN+rVV10": [6.2, 8.6, 10.3, 11.5], "rev-vdW-DF2": [10.2, 11.9, 13.1, "at once"], "optB88-vdW": [6.0, 8.5, 10.2, 11.4], "HSE06-D3(BJ)": [6.6, 9.0, 10.6, 11.7], "spread": [4.2, 3.4, 2.9, null]}}, "log10_share_of_sites_taken_if_it_did_not_react": {"r²SCAN+rVV10": [-2.0, -4.6, -6.2, -7.5], "rev-vdW-DF2": [-6.1, -7.8, -9.0, -9.8], "optB88-vdW": [-1.9, -4.4, -6.2, -7.4], "HSE06-D3(BJ)": [-2.4, -4.9, -6.5, -7.7], "spread": [4.2, 3.4, 2.8, 2.4]}}, "reactions": [{"equation": "Ru(acac)₂(CO)₂ → Ru(acac)(CO)₂* + acac*", "note": "By r²SCAN+rVV10 at 250 °C its product mostly falls back, so its rate rests on the assumed further step, and would be higher if that is quicker.", "vibrations": "calculated", "over_its_transition_state_from_the_bound_molecule": {"log10_prefactor_per_second_at_250_C": 12.5, "arrhenius_activation_energy_eV_at_250_C": {"r²SCAN+rVV10": 0.97, "optB88-vdW": 1.0, "HSE06-D3(BJ)": 1.01}, "log10_rate_constant_per_second": {"r²SCAN+rVV10": [0.9, 5.7], "rev-vdW-DF2": [-0.6, 1.9, 3.6], "optB88-vdW": [0.6, 2.9, 5.6], "HSE06-D3(BJ)": [0.5, 2.8, 5.5]}}, "log10_reverse_rate_constant_per_second": {"r²SCAN+rVV10": [-1.9, 1.2, 3.3, 4.8], "rev-vdW-DF2": [-0.7, 2.2, 4.1, 5.5], "optB88-vdW": [-0.5, 2.3, 4.2, 5.6], "HSE06-D3(BJ)": [-0.6, 2.2, 4.1, 5.5], "spread": [1.4, 0.9, 0.8]}, "log10_rate_of_first_reaching_its_product_per_site_per_second": {"r²SCAN+rVV10": [-1.4, -1.6], "rev-vdW-DF2": [-6.7, -5.9, -5.4], "optB88-vdW": [-1.6, -1.8], "HSE06-D3(BJ)": [-1.9, -2.1, -2.1, -2.2]}, "log10_rate_per_site_per_second_if_it_were_the_only_reaction": {"rev-vdW-DF2": [-6.8, -8.1, -9.5, -10.5], "optB88-vdW": [-1.4, -3.9, -6.0, -7.5], "HSE06-D3(BJ)": [-2.0, -4.3, -6.3, -7.7]}}, {"equation": "Ru(acac)₂(CO)₂ → RuC₁₂H₁₄O₆*, with new covalent bonds", "note": "By r²SCAN+rVV10 at 150 °C its product mostly falls back, so its rate rests on the assumed further step, and would be higher if that is quicker.", "vibrations": "calculated and estimated", "over_its_transition_state_from_the_bound_molecule": {"log10_prefactor_per_second_at_250_C": 12.5, "arrhenius_activation_energy_eV_at_250_C": {"r²SCAN+rVV10": 0.55, "rev-vdW-DF2": 0.5, "optB88-vdW": 0.5, "HSE06-D3(BJ)": 0.63}, "log10_rate_constant_per_second": {"r²SCAN+rVV10": [6.0, 7.2, 8.1, 8.7], "rev-vdW-DF2": [6.6, 7.7, 8.5], "optB88-vdW": [6.6, 7.7, 8.5], "HSE06-D3(BJ)": [6.4, 7.4, 8.1]}}, "log10_reverse_rate_constant_per_second": {"r²SCAN+rVV10": [4.0, 5.9, 7.2, 8.1], "rev-vdW-DF2": [3.8, 5.7, 7.1, 8.0], "optB88-vdW": [6.2, 7.5], "HSE06-D3(BJ)": [0.7, 3.3, 6.2]}, "log10_rate_of_first_reaching_its_product_per_site_per_second": {"r²SCAN+rVV10": [3.7, 2.7, 1.8], "rev-vdW-DF2": [0.5, -0.1, -0.5, -0.8], "optB88-vdW": [4.0, 2.3], "HSE06-D3(BJ)": [2.5, 1.5, 0.9, 0.4]}, "log10_rate_per_site_per_second_if_it_were_the_only_reaction": {"r²SCAN+rVV10": [0.0], "rev-vdW-DF2": [-3.3, -5.8, -7.6], "optB88-vdW": [-5.2, -6.7], "HSE06-D3(BJ)": [-4.1, -5.8]}}, {"equation": "O–H* + Ru(acac)₂(CO)₂ → O–Ru(acac)(CO)₂* + Hacac", "vibrations": "calculated", "over_its_transition_state_from_the_bound_molecule": {"log10_prefactor_per_second_at_250_C": 11.6, "arrhenius_activation_energy_eV_at_250_C": {"r²SCAN+rVV10": 1.22, "rev-vdW-DF2": 1.25, "optB88-vdW": 1.18, "HSE06-D3(BJ)": 1.55}, "log10_rate_constant_per_second": {"rev-vdW-DF2": [-3.3, -0.5, 1.5, 2.9], "optB88-vdW": [-2.5, 2.0, 3.4], "HSE06-D3(BJ)": [-3.4, -1.0, 0.8]}}, "log10_reverse_rate_constant_per_second": {"rev-vdW-DF2": [0.7, 4.6, 5.8], "optB88-vdW": [0.4, 2.8, 5.6], "HSE06-D3(BJ)": [0.6, 2.9, 5.7]}, "log10_chance_that_a_colliding_molecule_reacts_before_it_leaves": {"rev-vdW-DF2": [-13.6, -12.4, -11.6, -11.0], "optB88-vdW": [-8.5, -8.3, -8.2, -8.0], "HSE06-D3(BJ)": [-13.5, -12.4, -11.6, -11.0]}, "log10_rate_per_site_per_second_if_it_were_the_only_reaction": {"rev-vdW-DF2": [-9.4, -8.3, -7.5, -7.0], "optB88-vdW": [-4.2, -4.1, -4.0], "HSE06-D3(BJ)": [-9.4, -8.3, -7.5]}}]}, "notes_on_the_results": {"doubts": ["The lowest pose, at -1.67 eV in r²SCAN+rVV10, has one of the molecule's own bonds open. It isn't taken as the bound molecule, as a reaction's path opens such a bond on its way. That can be easy, and a molecule that settles in that pose is held more firmly, and may face higher barriers, than is given.", "D3's coefficients for Ru switch near these structures, by a step of about 0.12 eV for each such atom, so HSE06-D3(BJ)'s values are less sure."]}, "run_times": ["placing of the adsorbate's starts, by geometry alone: 15 s on 4 vCPUs (AMD EPYC).", "relaxations with a learned potential, and not DFT, 2 runs (153 atoms): 2 to 111 s each on one shared H100.", "anneals by molecular dynamics, and relaxations with a learned potential, and not DFT, 5 runs (138 to 153 atoms): 27 to 74 s each on one shared H100.", "search for poses with the learned potential PET-MAD-S 1.6.0 and D3 (153 atoms): 3,349 s on 16 vCPUs (Intel Xeon).", "search for poses with the learned potential PET-OMat-S 1.0.0 and D3 (153 atoms): 2,645 s on 16 vCPUs (AMD EPYC).", "r²SCAN+rVV10 relaxation in our DFT code, with the learned potential PET-MAD choosing the steps (120 atoms): 470 s on 16 vCPUs (AMD EPYC).", "r²SCAN+rVV10 single point in our DFT code, with a search for lower electronic states, 37 runs (120 to 153 atoms): 258 to 2,155 s each on 16 vCPUs (AMD EPYC, Intel Xeon).", "r²SCAN+rVV10 relaxation of a molecule in our DFT code, with the learned potential PET-MAD choosing the steps (33 atoms): 293 s on 16 vCPUs (AMD EPYC).", "r²SCAN+rVV10 single point of a molecule in our DFT code, with a search for lower electronic states (33 atoms): 55 s on 16 vCPUs (AMD EPYC).", "r²SCAN+rVV10 relaxation in our DFT code, with the learned potential PET-MAD, given Zn for Co, choosing the steps, 28 runs (120 to 153 atoms): 407 to 3,971 s each on 16 vCPUs (AMD EPYC, Intel Xeon).", "search for the step's paths with the learned potential PET-MAD and D3(BJ), 3 runs (153 atoms): 5,701 to 9,250 s each on 32 vCPUs (Intel Xeon).", "first guesses at the step's saddles with the learned potential PET-MAD and D3(BJ), 3 runs (153 atoms): 429 to 531 s each on 16 vCPUs (Intel Xeon).", "searches for saddles and their ends with a learned potential, and not DFT, 9 runs (153 atoms): 20 to 951 s each on one shared H100.", "turning groups about their bonds, with no energies, 3 runs: 2 to 5 s each on 4 vCPUs (AMD EPYC, Intel Xeon).", "checks of the proposed structures with the learned potential PET-MAD and D3(BJ), 3 runs (153 atoms): 312 to 543 s each on 8 vCPUs (Intel Xeon).", "r²SCAN+rVV10 search for saddles and their ends in our DFT code, with the learned potential PET-MAD, given Zn for Co, choosing the steps, 11 runs (153 atoms): 3,966 to 54,196 s each on 16 vCPUs (AMD EPYC, Intel Xeon).", "rev-vdW-DF2 single point in our DFT code, with a search for lower electronic states, 6 runs (120 to 153 atoms): 128 to 446 s each on 16 vCPUs (AMD EPYC, Intel Xeon).", "optB88-vdW single point in our DFT code, with a search for lower electronic states, 6 runs (120 to 153 atoms): 146 to 476 s each on 16 vCPUs (AMD EPYC, Intel Xeon).", "HSE06-D3(BJ) single point in our DFT code, with a search for lower electronic states, 5 runs (138 to 153 atoms): 1,336 to 3,942 s each on 16 vCPUs (AMD EPYC, Intel Xeon).", "rev-vdW-DF2 single point of a molecule in our DFT code, with a search for lower electronic states (33 atoms): 26 s on 16 vCPUs (AMD EPYC).", "optB88-vdW single point of a molecule in our DFT code, with a search for lower electronic states (33 atoms): 89 s on 16 vCPUs (Intel Xeon).", "HSE06-D3(BJ) single point of a molecule in our DFT code, with a search for lower electronic states (33 atoms): 57 s on 16 vCPUs (AMD EPYC).", "HSE06-D3(BJ) single point in our DFT code, with a search for lower electronic states (120 atoms): 42 s on one H200.", "rev-vdW-DF2 single points on 5 structures in our DFT code, with a search for lower electronic states (153 atoms): 1,518 s on 16 vCPUs (Intel Xeon).", "optB88-vdW single points on 5 structures in our DFT code, with a search for lower electronic states (153 atoms): 1,988 s on 16 vCPUs (Intel Xeon).", "HSE06-D3(BJ) single points on 5 structures in our DFT code, with a search for lower electronic states (153 atoms): 22,078 s on 16 vCPUs (Intel Xeon).", "r²SCAN+rVV10 relaxation of a molecule in our DFT code, with the learned potential PET-MAD choosing the steps, 2 runs (15 atoms): 34 to 44 s each on 8 vCPUs (Intel Xeon).", "r²SCAN+rVV10 single point of a molecule in our DFT code, with a search for lower electronic states, 2 runs (15 atoms): 37 to 57 s each on 8 vCPUs (Intel Xeon).", "rev-vdW-DF2 single point of a molecule in our DFT code, with a search for lower electronic states, 2 runs (15 atoms): 27 to 186 s each on 8 vCPUs (AMD EPYC, Intel Xeon).", "optB88-vdW single point of a molecule in our DFT code, with a search for lower electronic states, 2 runs (15 atoms): 24 to 187 s each on 8 vCPUs (AMD EPYC, Intel Xeon).", "HSE06-D3(BJ) single point of a molecule in our DFT code, with a search for lower electronic states, 2 runs (15 atoms): 33 to 181 s each on 8 vCPUs (AMD EPYC, Intel Xeon).", "rev-vdW-DF2 single points on 4 structures in our DFT code, with a search for lower electronic states (153 atoms): 2,473 s on 16 vCPUs (Intel Xeon).", "optB88-vdW single points on 4 structures in our DFT code, with a search for lower electronic states (153 atoms): 1,325 s on 16 vCPUs (AMD EPYC).", "HSE06-D3(BJ) single points on 4 structures in our DFT code, with a search for lower electronic states (153 atoms): 20,629 s on 16 vCPUs (Intel Xeon).", "rev-vdW-DF2 single points on 6 structures in our DFT code, with a search for lower electronic states (153 atoms): 1,095 s on 16 vCPUs (AMD EPYC).", "optB88-vdW single points on 6 structures in our DFT code, with a search for lower electronic states (153 atoms): 1,308 s on 16 vCPUs (AMD EPYC).", "HSE06-D3(BJ) single points on 6 structures in our DFT code, with a search for lower electronic states (153 atoms): 10,774 s on 16 vCPUs (AMD EPYC).", "rev-vdW-DF2 single points on 3 structures in our DFT code, with a search for lower electronic states (153 atoms): 617 s on 16 vCPUs (AMD EPYC).", "optB88-vdW single points on 3 structures in our DFT code, with a search for lower electronic states (153 atoms): 513 s on 16 vCPUs (AMD EPYC).", "HSE06-D3(BJ) single points on 3 structures in our DFT code, with a search for lower electronic states (153 atoms): 5,598 s on 16 vCPUs (AMD EPYC).", "r²SCAN+rVV10 force constants by finite differences in our DFT code, 67 runs (33 to 153 atoms): 758 to 4,650 s each on 16 vCPUs (AMD EPYC, Intel Xeon).", "r²SCAN+rVV10 force constants by finite differences in our DFT code (120 atoms): 504 s on 32 vCPUs (AMD EPYC).", "r²SCAN+rVV10 force constants by finite differences in our DFT code (15 atoms): 378 s on 8 vCPUs (AMD EPYC)."]}